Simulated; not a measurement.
{"formula": "C18H15CrNO3", "space_group": "P-1", "property": "point defect", "of": {"defect": "F on O's site", "site": ["O", "2i", 0.4058, 0.0954, 0.0324]}, "method": {"name": "r²SCAN+rVV10 supercell at one k-point, searched from several starting structures in PBEsol, corrected for its size, and set against HSE06's band edges", "program": "VASP 6.6.1, with our DFT code for the band edges and the permittivity, and pydefect 0.10.1 for the correction"}, "notes": ["Only the nearest neighbours are listed, so longer bonds may be left out. In such a compound of Cr, HSE06's gap may be too wide as well as too narrow, and the levels' depths err with it. The edges' error also passes into the formation energies of charged states, and of those with a shallow or localised carrier.", "The remaining notes are on the crystal's structure and ground state.", "In a crystal of molecules, the gap in r²SCAN+rVV10 was typically 35 to 45% narrower than by G₀W₀ in our tests."], "caution": "Some of these results are doubtful; see the notes after them.", "structure": {"cell": {"a": 7.853, "b": 10.054, "c": 10.762, "alpha": 92.39, "beta": 110.73, "gamma": 107.06}, "sites": [["N", "2i", 0.0404, 0.3791, 0.2054], ["H", "2i", 0.0699, 0.9368, 0.4097], ["H", "2i", 0.0721, 0.1541, 1.0163], ["H", "2i", 0.1019, 0.6754, 0.0205], ["H", "2i", 0.0969, 0.0255, 0.8231], ["H", "2i", 0.117, 0.8557, 0.6132], ["H", "2i", 0.1569, 0.3247, 0.576], ["H", "2i", 0.1826, 0.8096, 0.8476], ["H", "2i", 0.2481, 0.7647, 0.449], ["H", "2i", 0.2201, 0.5085, 0.0619], ["H", "2i", 0.2597, 0.559, 0.7944], ["H", "2i", 0.2844, 0.3914, 0.8501], ["H", "2i", 0.35, 0.5381, 0.519], ["H", "2i", 0.4333, 0.6547, 0.3543], ["H", "2i", 0.4261, 0.6616, 0.1187], ["H", "2i", 0.4201, 0.3746, 0.2122], ["Cr", "2i", 0.292, 0.9383, 0.2351], ["C", "2i", 0.0058, 0.1729, 0.9147], ["C", "2i", 0.0201, 0.1004, 0.8066], ["C", "2i", 0.0285, 0.7603, 0.6321], ["C", "2i", 0.0636, 0.7353, 0.7633], ["C", "2i", 0.0733, 0.8768, 0.3253], ["C", "2i", 0.0955, 0.7295, 0.1069], ["C", "2i", 0.1221, 0.3393, 0.4718], ["C", "2i", 0.1744, 0.7801, 0.3476], ["C", "2i", 0.1859, 0.4744, 0.3056], ["C", "2i", 0.1878, 0.7059, 0.238], ["C", "2i", 0.2308, 0.4587, 0.4404], ["C", "2i", 0.3004, 0.6036, 0.2661], ["C", "2i", 0.359, 0.0306, 0.1084], ["C", "2i", 0.3459, 0.4902, 0.82], ["C", "2i", 0.3534, 0.5651, 0.1482], ["C", "2i", 0.3786, 0.1107, 0.3365], ["C", "2i", 0.468, 0.075, 0.6944], ["C", "2i", 0.4789, 0.4748, 0.1829], ["O", "2i", 0.3164, 0.0875, 0.6493], ["O", "2i", 0.4058, 0.0954, 0.0324], ["O", "2i", 0.434, 0.2221, 0.4]], "relaxed_in": "r²SCAN+rVV10", "starting_structure": "a measured one from the Crystallography Open Database"}, "values": {"host_band_gap_eV": 3.98, "stable_charges": [1, 0, -1], "transition_levels": [{"charges": "+1/0", "above_valence_band_eV": 1.44, "below_conduction_band_eV": 2.53}, {"charges": "0/-1", "above_valence_band_eV": 3.51, "below_conduction_band_eV": 0.47}], "formation_energy_with_fermi_level_at_valence_band_top_eV": {"+1": 2.32, "0": 3.77, "-1": 7.27}, "formation_energy_with_fermi_level_in_mid_gap_eV": 3.77, "growth_for_these_energies": {"chemical_potentials_from_elements_at_0_K_eV": {"F": -3.97, "O": -2.6}, "in_equilibrium_with": ["the phases into which the crystal would decompose, in its place", "elemental C", "solid CH₄ from the Materials Project", "solid CrO(OH) from the Materials Project", "solid NH₃·H₂O", "solid Cr(OH)₃ (structure by analogy)", "solid NH₄F·NH₃ from the Materials Project"]}, "unpaired_electrons": {"+1": 0, "0": 1, "-1": 0}, "capture_of_a_carrier": {"charge_before": 1, "captures": "electron", "zero_phonon_line_eV": 2.53, "relaxation_energy_eV": 1.0, "mean_phonon_energy_meV": 81, "huang_rhys_factor": 12.3, "classical_barrier_to_nonradiative_capture_eV": 0.59, "emission_peak_if_radiative_eV": 1.53, "emission_width_at_300_K_eV": 0.7}}, "ground_state": {"method": "r²SCAN+rVV10", "program": "our DFT code", "energy_above_hull_meV_per_atom": 273, "magnetic_order": "none"}, "notes_on_the_results": {"notes": ["Charges from +1 to −1 were calculated, in a supercell of 152 atoms whose images lie 10.8 Å apart. There, at one mean-value k-point, away from Γ, VASP relaxed twelve defect structures with PBEsol, and then, with r²SCAN+rVV10, the best at each charge that the defect held. A relaxation stops, often at its first step in the second functional, once it is predicted to gain under 4 meV more in the first or 8 meV in the second, and that gain is counted. One that runs out of steps may have up to 50 meV left. The size correction (after Kumagai and Oba) uses a static permittivity of 3.2 to 3.6 by axis. Of three sites it is on the one that is lowest at a charge of +1, by 0.09 and 0.16 eV in PBEsol. Its other charges were started only there, and on another site its levels may differ.", "Aligned by the mean electrostatic potential, HSE06's valence-band top lies 0.41 eV below r²SCAN+rVV10's, and its conduction-band bottom 0.43 eV above r²SCAN+rVV10's, whose gap is 3.14 eV with the supercell's settings. Unless it is said below, a deep level stays put while those edges move, so its depth changes by that edge's shift.", "At a charge of +1, it has 1 C at 1.27 Å, where O had 1 C at 1.16 Å, and lies 0.3 Å off the site. At a charge of 0, with one unpaired electron and 80% of the atoms' spin on one C and one Cr, it has 1 C at 1.34 Å, where O had 1 C at 1.16 Å, and lies 0.6 Å off the site. At a charge of −1, it has 1 C at 1.42 Å, where O had 1 C at 1.16 Å, and lies 0.6 Å off the site.", "By these energies the crystal can't form from H₂, N₂ and O₂ at 1000 K and 1 bar (−0.71 eV for H, −1.03 eV for N and −1.10 eV for O), so, of the growths that its competing phases allow, the one that needs the least of those gases is taken, whether or not it is the best. These energies put the crystal 273 meV per atom above its competing phases of other formulas, so it is taken as level with them, which narrows the chemical potentials' range or fixes them.", "At a charge of +1 the defect can capture an electron from the conduction-band bottom, which frees 2.53 eV. The atoms then move, by 2.6 amu^½ Å in mass-weighted distance, and give 1.00 eV to phonons, so the emission peaks at 1.53 eV. Of that relaxation, 0.07 eV is the correction for the cell's size, mostly for the ions' polarisation beyond it. The motion and its forces are only those within the cell. By the forces that set off that motion, the phonons' mean energy is 81 meV, and so the Huang–Rhys factor is 12. That makes the band 0.67 eV wide at half its height in the cold, and 0.70 eV at 300 K. The two states' parabolas cross 0.59 eV up, which is the classical barrier to capture without light. Any error in HSE06's gap passes into these energies. Stiff modes rule the phonons' mean energy, so the Huang–Rhys factor is a lower bound. In our tests in GaN, this method's emission peaks were 0.15 to 0.9 eV too low.", "No growth is in equilibrium with so unstable a crystal. Its own atoms' chemical potentials are on average 0.27 eV higher than those that are used, and one element's may be many times that, which would shift the formation energies, but not the levels.", "The remaining notes are on the crystal's structure and ground state.", "Its volume ends 5% smaller than in the measured structure from which it began. The calculation leaves out thermal and zero-point expansion."], "on_the_method": {"known_error": "Twenty donors' levels were 0.15 eV from measured ones on average, but the seven deeper than 0.1 eV were 0.4 off and the worst 1.4; formation energies were 0.5 eV off for Schottky and Frenkel pairs, nearly all in halides, and a like calculation of neutral oxygen vacancies was 0.8 eV off."}}, "run_times": {"this_property": ["Our DFT code, r²SCAN single point, 2 runs (76 atoms): 13 s (18 k-points) and 30 s (60 k-points) on 16 vCPUs (Intel Xeon).", "Our DFT code, r²SCAN single point with band energies, 3 runs (76 atoms): from 33 s (18 k-points, bands at 30 k-points) to 82 s (18 k-points, bands at 96 k-points) on 16 vCPUs (Intel Xeon), summing to 2.5 min.", "Our DFT code, HSE06 single point with band energies (76 atoms, 12 k-points, bands at 2 k-points): 4.7 min on 32 vCPUs (Intel Xeon).", "Our DFT code, r²SCAN DFPT Γ-point phonons, permittivity and Born charges with their ground state (76 atoms, 18 k-points, further k-points of its own for the field's response): 5.8 min on 16 vCPUs (Intel Xeon).", "pydefect, finite-size charge corrections, 12 runs: 2 to 3 s each on 4 vCPUs, summing to 30 s.", "Its runs, timed or not, include those on the perfect crystal, and any on an element, but not those behind its hull of competing phases."]}}